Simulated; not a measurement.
{"property": "hyperfine couplings of a paramagnetic defect, as ESR and ENDOR would see them", "host": "cubic BN", "formula": "BN", "defect": "N on a site of B", "symbol": "N_B", "charge": 1, "spin_S": "1/2", "method": "Every coupling is calculated by DFT, and not measured, in the plane-wave PAW program VASP 6.6.1 (a patched build), with the tensors as in Szász, Hornos, Marsman and Gali (Phys. Rev. B 88, 075202). Each is under its method's name: the screened hybrid HSE06; DD-PBE0, an unscreened hybrid with a share of 1/ε∞ = 0.224 of exact exchange (with ε∞ from r²SCAN in our DFT code); the meta-GGA r²SCAN; or the GGA PBEsol. With less exact exchange a trapped carrier tends to spread further. The cell has 216 sites, on r²SCAN's lattice from our DFT code, with the Γ point alone, a cutoff of 400 eV and the PAW files B and N. The starting structure and the spin came from an earlier search over sites, shapes and spins, in r²SCAN and HSE06 in our DFT code. HSE06 relaxed it at that spin, aiming at forces under 0.05 eV/Å. Each method was then made self-consistent at that one structure and spin, from HSE06's orbitals. The contact term includes VASP's perturbative term for the core's polarisation at B and N, which VASP finds with a GGA's potential in every method. The calculation is scalar-relativistic, with no spin–orbit coupling, and so has no g shift and no orbital term. It has no vibrations either. Nuclear spins, moments and abundances are from EasySpin's table, after Stone (IAEA INDC(NDS)-0658 and 0650).", "lab_check": "For nuclei other than transition-metal guests' own, the method passed its check against 73 measured couplings of 45 centres: HSE06's median error in a coupling's size was 7%, with 65 within 30%. DD-PBE0's was 7%, r²SCAN's 10% and PBEsol's 19%. HSE06's median error in 16 measured quadrupole couplings' sizes was 8%, and 58 of 71 centres had the point group of their source's model. Signs weren't checked, and many of the measured values were read from abstracts or from others' tables. Another 8 measured centres have no finished calculation.", "known_error": "In tests in HSE06 on a few centres, the largest coupling of the atom with the most spin changed by up to 7% in a cell twice as large (5 centres, in SiC, AlN, Si₃N₄ and HfO₂), by up to 3% with a higher cutoff and finer grids (9 centres), and by under 1% when relaxed further (10). In the first two of those tests, weaker couplings changed by up to 11% and 6%. All of those were at the Γ point. For five more centres in smaller cells of InGaZnO₄, In₂O₃ and ZnO, three of them at a mean-value point, the higher cutoff and finer grids changed none by over 4%. In narrower gaps the spin reaches further, and the errors are larger: for Se⁺ in Si, in PBEsol, 512 sites on a mesh changed the nearest Si's coupling by about 20%, and a weaker one by over a factor of two. Each PAW file was tested on a few small radicals or free ions, against all-electron X2C in PySCF in the same functional, with the coupling's operator by our own code. Each isotope below has VASP's error in a for the worst test with s-like spin, and for the worst with pure p or d spin, whose a comes from polarisation alone, where there was such a test. Those errors are percentages of the all-electron HSE06 value, and a positive one lies on the side away from zero. With p or d spin, much of r²SCAN's and PBEsol's difference from HSE06 in a is this error in the core's treatment, so b and the atoms' spins compare the functionals more fairly. The field gradients weren't tested in that way. Quadrupole couplings of B, Zn, Ga, Ge and In may be somewhat off. Searching 47 defects again, with three times the random moves, found a state that was over 0.1 eV lower at 5 of their 154 stable charges (3%), all in oxides.", "definitions": "Couplings are for H = S·A·I, with the state's whole spin S, and include the sign of the isotope's magnetic moment. The isotropic part a is the contact term. The axial part b is half of the dipolar principal value of largest size, so an axial tensor has a + 2b along its axis and a − b across it. At g = 2, 28.0 MHz splits a line by 1 mT. Vzz is the electric field gradient's principal value of largest size, and η is |Vxx − Vyy|/|Vzz|. In the methods other than HSE06, b and Vzz are from the principal values whose axes lie nearest to HSE06's. An atom's spin is the net spin, in electrons, of all the space that is nearer to it than to any other atom, so a vacancy's is shared among its neighbours. The parts by angular momentum are those within its PAW sphere, which misses much of a diffuse orbital and can take in some of a neighbour's. Places are in Å from the defect's middle. They and the axes are in the Cartesian frame of the primitive cell below. A small v is a vacancy.", "structure_in_HSE06": {"in_words": "One N lies on a 4-fold site of B, with 3 N at 1.46 Å.", "atoms_as_element_x_y_z_spin": ["N 0.00 0.00 0.00 0.30", "N 0.95 -0.78 -0.78 0.00", "N -0.78 0.95 -0.78 0.00", "N -0.78 -0.78 0.95 0.00", "N 1.17 1.17 1.17 0.56"]}, "spin_on_all_atoms_by_element": {"HSE06": {"B": 0.04, "N": 0.96}, "DD-PBE0": {"B": 0.04, "N": 0.96}, "r²SCAN": {"B": 0.04, "N": 0.96}, "PBEsol": {"B": 0.07, "N": 0.93}}, "isotopes": {"¹⁴N": {"I": "1", "γ/2π_MHz/T": 3.078, "Q_barn": 0.02044, "natural_abundance_percent": 99.632, "tests_on_radicals": {"with s-like spin": {"all_electron_a_in_HSE06_MHz": 127, "VASP's_error_percent": {"HSE06": 2, "r²SCAN": 13, "PBEsol": 5}}, "with pure p spin": {"all_electron_a_in_HSE06_MHz": 26.2, "VASP's_error_percent": {"HSE06": 6, "r²SCAN": 67, "PBEsol": 22}}, "VASP's_error_in_b_in_HSE06_percent": 3}}, "¹¹B": {"I": "3/2", "γ/2π_MHz/T": 13.663, "Q_barn": 0.04059, "natural_abundance_percent": 80.1, "tests_on_radicals": {"with s-like spin": {"all_electron_a_in_HSE06_MHz": 375, "VASP's_error_percent": {"HSE06": 1, "r²SCAN": 2, "PBEsol": 4}}, "with pure p spin": {"all_electron_a_in_HSE06_MHz": -22.0, "VASP's_error_percent": {"HSE06": 99, "r²SCAN": -81, "PBEsol": 5}}, "VASP's_error_in_b_in_HSE06_percent": 2}}}, "about_the_shells": "No symmetry was imposed on the runs. The approximate point group has those of the crystal's operations that keep the nearby atoms within 0.07 Å (0.2 Å in a flexible network, if its bonds match), and the main spins and their couplings within 15%, in HSE06 or on a mesh if one was run. Spins and tensors are averaged over it, since the supercell and its k-point often have less symmetry than the defect. Where they split like nuclei by more than that, the group found is too low. A shell is the nuclei of one element that lie about as far from the defect's middle and whose principal values match within about 5% of the largest, by symmetry or by chance. Its values are their mean, and its place, neighbours and axis are those of one of them. Only the defect's own atoms, those with the most spin and the most strongly coupled are given, and none that lies nearly as close to the defect's image in the next cell. The values are for one frozen structure, whose spin can be gathered on fewer atoms than ESR finds. A real centre that hops or tunnels between like distortions shows their average, and one on another of the host's sites may differ.", "approximate_point_group": "C3v", "shells": [{"nucleus": "¹⁴N", "count": 1, "role": "the defect's own", "place_Å": "0.00 0.00 0.00", "from_the_nearest_atom_with_the_most_spin_Å": 2.03, "neighbours": "3 N at 1.46 Å", "spin_on_each_atom": {"HSE06": 0.305, "DD-PBE0": 0.305, "r²SCAN": 0.311, "PBEsol": 0.307}, "spin_in_its_sphere_in_HSE06": {"s": 0.042, "p": 0.231}, "isotropic_a_MHz": {"HSE06": 129, "DD-PBE0": 128, "r²SCAN": 133, "PBEsol": 121}, "core's_part_of_a_in_HSE06_MHz": -18.0, "axial_b_MHz": {"HSE06": 19.0, "DD-PBE0": 19.0, "r²SCAN": 19.6, "PBEsol": 18.5}, "principal_values_in_HSE06_MHz": [167, 110, 110], "axis_of_b_in_HSE06": "0.58 0.58 0.58", "quadrupole_coupling_eQVzz/h_MHz": {"HSE06": -7.29, "DD-PBE0": -7.27, "r²SCAN": -7.27, "PBEsol": -6.77}, "η_in_HSE06": 0.0}, {"nucleus": "¹⁴N", "count": 1, "role": "the one with the most spin in HSE06", "place_Å": "1.17 1.17 1.17", "neighbours": "3 B at 1.51 Å", "spin_on_each_atom": {"HSE06": 0.561, "DD-PBE0": 0.557, "r²SCAN": 0.547, "PBEsol": 0.496}, "spin_in_its_sphere_in_HSE06": {"s": 0.032, "p": 0.416}, "isotropic_a_MHz": {"HSE06": 74.3, "DD-PBE0": 72.6, "r²SCAN": 85.4, "PBEsol": 60.4}, "core's_part_of_a_in_HSE06_MHz": -31.8, "axial_b_MHz": {"HSE06": 32.2, "DD-PBE0": 32.0, "r²SCAN": 31.8, "PBEsol": 28.1}, "principal_values_in_HSE06_MHz": [139, 42.1, 42.1], "axis_of_b_in_HSE06": "0.58 0.58 0.58", "quadrupole_coupling_eQVzz/h_MHz": {"HSE06": 1.26, "DD-PBE0": 1.23, "r²SCAN": 1.13, "PBEsol": 0.89}, "η_in_HSE06": 0.0}, {"nucleus": "¹¹B", "count": 3, "place_Å": "1.96 1.96 0.15", "from_the_nearest_atom_with_the_most_spin_Å": 1.51, "neighbours": "4 N at 1.51 to 1.57 Å", "spin_on_each_atom": {"HSE06": -0.003, "DD-PBE0": -0.003, "r²SCAN": -0.005, "PBEsol": 0.001}, "spin_in_its_sphere_in_HSE06": {"s": -0.004, "p": -0.01}, "isotropic_a_MHz": {"HSE06": -16.8, "DD-PBE0": -16.4, "r²SCAN": -19.2, "PBEsol": -12.2}, "core's_part_of_a_in_HSE06_MHz": 1.64, "axial_b_MHz": {"HSE06": 2.56, "DD-PBE0": 2.55, "r²SCAN": 2.41, "PBEsol": 2.37}, "principal_values_in_HSE06_MHz": [-20.1, -18.6, -11.7], "axis_of_b_in_HSE06": "-0.53 -0.53 0.67", "quadrupole_coupling_eQVzz/h_MHz": {"HSE06": -0.31, "DD-PBE0": -0.31, "r²SCAN": -0.34, "PBEsol": -0.34}, "η_in_HSE06": 0.91}, {"nucleus": "¹⁴N", "count": 3, "place_Å": "1.04 2.86 2.86", "from_the_nearest_atom_with_the_most_spin_Å": 2.4, "neighbours": "4 B at 1.55 to 1.57 Å", "spin_on_each_atom": {"HSE06": 0.022, "DD-PBE0": 0.022, "r²SCAN": 0.023, "PBEsol": 0.023}, "spin_in_its_sphere_in_HSE06": {"s": 0.002, "p": 0.015}, "isotropic_a_MHz": {"HSE06": 6.17, "DD-PBE0": 6.13, "r²SCAN": 6.54, "PBEsol": 5.58}, "core's_part_of_a_in_HSE06_MHz": -1.13, "axial_b_MHz": {"HSE06": 1.43, "DD-PBE0": 1.43, "r²SCAN": 1.47, "PBEsol": 1.4}, "principal_values_in_HSE06_MHz": [9.02, 4.76, 4.73], "axis_of_b_in_HSE06": "0.22 0.69 0.69", "quadrupole_coupling_eQVzz/h_MHz": {"HSE06": -0.17, "DD-PBE0": -0.16, "r²SCAN": -0.17, "PBEsol": -0.16}, "η_in_HSE06": 0.23}, {"nucleus": "¹¹B", "count": 3, "place_Å": "-1.71 0.09 -1.72", "from_the_nearest_atom_with_the_most_spin_Å": 4.22, "neighbours": "4 N at 1.54 to 1.57 Å", "spin_on_each_atom": {"HSE06": 0.006, "DD-PBE0": 0.006, "r²SCAN": 0.006, "PBEsol": 0.008}, "spin_in_its_sphere_in_HSE06": {"s": 0.001, "p": 0.003}, "isotropic_a_MHz": {"HSE06": 5.55, "DD-PBE0": 5.64, "r²SCAN": 6.51, "PBEsol": 6.53}, "core's_part_of_a_in_HSE06_MHz": -0.36, "axial_b_MHz": {"HSE06": 0.9, "DD-PBE0": 0.91, "r²SCAN": 0.93, "PBEsol": 0.98}, "principal_values_in_HSE06_MHz": [7.36, 4.86, 4.44], "axis_of_b_in_HSE06": "0.66 0.35 0.66", "quadrupole_coupling_eQVzz/h_MHz": {"HSE06": 0.57, "DD-PBE0": 0.57, "r²SCAN": 0.59, "PBEsol": 0.56}, "η_in_HSE06": 0.3}, {"nucleus": "¹¹B", "count": 3, "place_Å": "3.75 0.13 3.75", "from_the_nearest_atom_with_the_most_spin_Å": 3.79, "neighbours": "4 N at 1.55 to 1.57 Å", "spin_on_each_atom": {"HSE06": 0.004, "DD-PBE0": 0.004, "r²SCAN": 0.005, "PBEsol": 0.005}, "spin_in_its_sphere_in_HSE06": {"s": 0.001, "p": 0.003}, "isotropic_a_MHz": {"HSE06": 3.47, "DD-PBE0": 3.5, "r²SCAN": 4.09, "PBEsol": 3.81}, "core's_part_of_a_in_HSE06_MHz": -0.38, "axial_b_MHz": {"HSE06": 0.71, "DD-PBE0": 0.71, "r²SCAN": 0.76, "PBEsol": 0.73}, "principal_values_in_HSE06_MHz": [4.89, 2.76, 2.74], "axis_of_b_in_HSE06": "0.58 -0.57 0.58", "quadrupole_coupling_eQVzz/h_MHz": {"HSE06": 0.1, "DD-PBE0": 0.1, "r²SCAN": 0.1, "PBEsol": 0.1}}, {"nucleus": "¹¹B", "count": 6, "place_Å": "1.93 -1.68 0.16", "from_the_nearest_atom_with_the_most_spin_Å": 3.12, "neighbours": "4 N at 1.54 to 1.63 Å", "spin_on_each_atom": {"HSE06": 0.002, "DD-PBE0": 0.002, "r²SCAN": 0.002, "PBEsol": 0.002}, "spin_in_its_sphere_in_HSE06": {"p": 0.001}, "isotropic_a_MHz": {"HSE06": 0.71, "DD-PBE0": 0.73, "r²SCAN": 1.01, "PBEsol": 0.93}, "core's_part_of_a_in_HSE06_MHz": -0.15, "axial_b_MHz": {"HSE06": 0.84, "DD-PBE0": 0.84, "r²SCAN": 0.85, "PBEsol": 0.83}, "principal_values_in_HSE06_MHz": [2.4, -0.22, -0.04], "axis_of_b_in_HSE06": "-0.50 0.87 0.06", "quadrupole_coupling_eQVzz/h_MHz": {"HSE06": 0.98, "DD-PBE0": 0.98, "r²SCAN": 0.99, "PBEsol": 0.94}, "η_in_HSE06": 0.14}, {"nucleus": "¹¹B", "count": 3, "place_Å": "1.95 1.95 3.75", "from_the_nearest_atom_with_the_most_spin_Å": 2.8, "neighbours": "4 N at 1.55 to 1.57 Å", "spin_on_each_atom": {"HSE06": 0.0, "DD-PBE0": 0.0, "r²SCAN": 0.0, "PBEsol": 0.0}, "isotropic_a_MHz": {"HSE06": 0.13, "DD-PBE0": 0.15, "r²SCAN": 0.09, "PBEsol": 0.4}, "core's_part_of_a_in_HSE06_MHz": 0.09, "axial_b_MHz": {"HSE06": 0.82, "DD-PBE0": 0.81, "r²SCAN": 0.8, "PBEsol": 0.74}, "principal_values_in_HSE06_MHz": [1.77, -0.8, -0.57], "axis_of_b_in_HSE06": "0.24 0.24 0.94", "quadrupole_coupling_eQVzz/h_MHz": {"HSE06": -0.09, "DD-PBE0": -0.09, "r²SCAN": -0.09, "PBEsol": -0.08}}], "agreement_between_methods": {"about": "Each is against HSE06. The overlap is 1 − Σ|s − s′|/Σ(|s| + |s′|) over all atoms, and is 1 where their spins are the same. The counts and the mean are over the shells above that have a principal value of 5 MHz or more in HSE06, and the mean is of the changes' sizes, in the principal value whose axis lies nearest to that of HSE06's largest. DD-PBE0 has nearly HSE06's share of exact exchange in this host, so their agreement is little test.", "DD-PBE0": {"overlap_of_the_atoms'_spins": 1.0, "shells_with_the_same_sign_of_a": "5 of 5", "same_strongest_shell": true, "mean_change_in_the_largest_principal_value_percent": 1}, "r²SCAN": {"overlap_of_the_atoms'_spins": 0.98, "shells_with_the_same_sign_of_a": "5 of 5", "same_strongest_shell": true, "mean_change_in_the_largest_principal_value_percent": 8}, "PBEsol": {"overlap_of_the_atoms'_spins": 0.94, "shells_with_the_same_sign_of_a": "5 of 5", "same_strongest_shell": true, "mean_change_in_the_largest_principal_value_percent": 13}}, "host_crystal": {"space_group": "F-43m", "primitive_cell_Å": ["1.8049 -1.8049 0.0000", "-1.8049 0.0000 -1.8049", "1.8049 1.8049 0.0000"], "supercell_matrix": [[-3, 0, 3], [-3, 0, -3], [-3, -6, -3]], "nearest_image_Å": 10.8}, "run_times": ["a rough start in PBEsol or PBEsol+U, an HSE06 relaxation, and the couplings in HSE06 and then in the three other methods, in VASP (216 atoms): 1,400 s on 16 vCPUs (AMD EPYC)."]}